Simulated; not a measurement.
{"formula": "ZrAuZn2", "space_group": "Cmcm", "property": "plasma frequency and Fermi velocity", "method": {"name": "r²SCAN", "program": "The DFT code and BoltzTraP2 26.3.1", "known_error": "In our tests on 28 metals, its plasma frequencies missed the measured ones by 13% in the median and were mostly too high, most of all in the magnets Fe and FeSn, at 1.7 and 2.6 times the measured."}, "notes": ["BoltzTraP2 interpolated the bands from 701 irreducible k-points. The sums over the Fermi surface are at 300 K, without spin–orbit coupling. The plasma frequency is Drude's, unscreened. All electrons are taken to have one mean free path λ, which isn't calculated. Correlations that make electrons heavier are left out."], "structure": {"cell": {"a": 4.319, "b": 9.845, "c": 6.377}, "sites": [["Zr", "4c", 0, 0.0864, 0.25], ["Au", "4c", 0, 0.7952, 0.25], ["Zn", "8f", 0, 0.3805, 0.0531]], "relaxed_in": "r²SCAN", "starting_structure": "a calculated one from the Alexandria database"}, "values": {"plasma_frequency_eV": 3.92, "rms_fermi_velocity_1e5_m_per_s": 4.63, "resistivity_times_mean_free_path_1e-16_ohm_m2": 16.1, "lowest_plasma_frequency_eV": 3.29, "highest_plasma_frequency_eV": 4.45, "resistivity_times_mean_free_path_along_best_axis_1e-16_ohm_m2": 13.3, "resistivity_times_mean_free_path_along_worst_axis_1e-16_ohm_m2": 20.2}, "ground_state": {"method": "r²SCAN", "program": "dft", "energy_above_hull_meV_per_atom": 0, "magnetic_order": "none"}, "notes_on_the_results": {"notes": ["The plasma frequency is 4.45 eV along a, 3.93 along b and 3.29 along c, with a root mean square of 3.92. On their own k-mesh, these sums have 0.46 states per eV and atom at the Fermi level.", "The resistivity times λ is 13.3 × 10⁻¹⁶ Ω m² along a, 16.3 along b and 20.2 along c, with a harmonic mean of 16.1."]}, "run_times": {"this_property": ["r²SCAN single point with band energies (8 atoms, 320 k-points, bands at 108 k-points): 36 s on 4 vCPUs (Intel Xeon).", "r²SCAN single point with band energies, 4 runs (8 atoms, 320 k-points): from 6 s (bands at 261 k-points) to 21 s (bands at 320 k-points) on 16 vCPUs, summing to 51 s.", "BoltzTraP2, band interpolation and Boltzmann transport, 3 runs (8 atoms): from 5 s (6 bands, 108 irreducible k-points) to 6 s (7 bands, 701 irreducible k-points) on 4 vCPUs (AMD EPYC), summing to 17 s.", "Together these used 17 vCPU-minutes."]}}